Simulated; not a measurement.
{"formula": "Rb2IF7", "space_group": "C2/c", "property": "refractive index and optical absorption", "method": {"name": "r²SCAN by independent particles, moved to HSE06's gap, without excitons, local fields, phonons or spin–orbit coupling", "program": "dft", "known_error": "In our tests on 54 crystals with direct gaps over 1.2 eV, it missed the refractive index measured below the gap by 3% on average, while Abbe numbers were about a quarter too high, and absorption near the edge was often only half the measured."}, "notes": ["If p, d or f levels of I form a band edge, spin–orbit coupling mixes them, which can brighten a weak or forbidden transition, though not one that parity forbids, and can shrink the spread between polarisations.", "The onsets rest on HSE06's gap, which is too narrow in such halides, and leave out excitons, which lower a real edge and so take back part of that error. In our tests on five, that gap lay from 1.5 eV under the measured edge of absorption to 0.3 above it.", "The remaining notes are on the crystal's structure and ground state.", "The gap of a halide in r²SCAN is typically 25 to 35% too narrow, by our tests.", "With spin–orbit coupling a gap in r²SCAN is usually too narrow, so it needn't be nearer the real one than the gap without."], "caution": "Some of these results are doubtful; see the notes after them.", "structure": {"cell": {"a": 14.526, "b": 6.809, "c": 9.055, "beta": 130.62}, "sites": [["Rb", "8f", 0.1745, 0.0277, 0.2504], ["I", "4e", 0, 0.5519, 0.25], ["F", "4e", 0, 0.848, 0.25], ["F", "8f", 0.0776, 0.3684, 0.024], ["F", "8f", 0.1103, 0.3006, 0.4181], ["F", "8f", 0.1613, 0.38, 0.8251]], "relaxed_in": "r²SCAN", "starting_structure": "a calculated one from the Alexandria database"}, "values": {"refractive_index_at_long_wavelengths": 1.63, "electronic_permittivity": 2.67, "refractive_index_at_589_nm": 1.66, "refractive_index_at_589_nm_by_polarisation": {"at 19° from c": 1.64, "along b": 1.67, "at 59° from a": 1.68}, "birefringence_at_long_wavelengths": 0.045, "birefringence_at_589_nm": 0.041, "abbe_number": 30, "onset_of_direct_absorption_at_1_per_μm_eV": 4.96, "onset_above_band_gap_eV": 0.0, "onset_of_direct_absorption_at_10_per_μm_eV": 4.97, "direct_absorption_at_589_nm_per_μm": 0, "efficiency_of_an_ideal_solar_cell_0.5_μm_thick_by_direct_absorption_percent": 0.0}, "ground_state": {"method": "r²SCAN", "program": "dft", "energy_above_hull_meV_per_atom": 5, "magnetic_order": "none"}, "notes_on_the_results": {"notes": ["Every transition is moved up by 0.92 eV, which makes the least direct gap 4.96 eV, as in HSE06. That is also its band gap.", "The transition across r²SCAN's least direct gap, at Γ, is weak: its Kane energy 2|p|²/m is 0.83 eV, as a mean over polarisations. The first transition at that point whose mean Kane energy is 1 eV or more lies 1.42 eV higher. But absorption is strong just above that gap, so the transition across the least direct gap doesn't describe the edge.", "Some polarisation reaches 1 per μm at 4.96 eV, and at 5.20 eV all of them do, a spread of 0.25 eV. The first polarisation lies at 11° from c and the last along b, 90° apart.", "Up to 12 eV, the mean ε₂, smoothed by 0.1 eV, has 7 peaks, of which the lowest in energy and the most prominent are 2.3 at 5.1 eV, 3.3 at 6.3 eV, 4.7 at 6.7 eV and 3.4 at 8.7 eV.", "Spin–orbit coupling, which is left out, narrows the least direct gap by 0.19 eV, and may move the onsets by as much.", "The remaining notes are on the crystal's structure and ground state.", "The crystal's relaxation moved far from the starting structure.", "The crystal lies 5 meV per atom above another structure of this formula, one built by analogy with a form of Cs₂IF₇, in space group P-1."]}, "run_times": {"this_property": ["HSE06 single point with band energies (20 atoms, 18 k-points, bands at 5 k-points): 37 s on 16 vCPUs (Intel Xeon).", "r²SCAN single point with independent-particle optics (20 atoms, 45 k-points, 153 bands, k·p interpolation between the k-points): 78 s on 4 vCPUs (Intel Xeon).", "r²SCAN single point with independent-particle optics (20 atoms, 45 k-points, 1 k-point for the optics, 38 empty bands): 33 s on 4 vCPUs (Intel Xeon).", "Together these used 17 vCPU-minutes."]}}